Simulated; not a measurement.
{"formula": "Li2CaZrCl8", "space_group": "P-1", "property": "refractive index and optical absorption", "method": {"name": "r²SCAN+rVV10 by independent particles, moved to HSE06's gap, without excitons, local fields, phonons or spin–orbit coupling", "program": "dft", "known_error": "In our tests on 54 crystals with direct gaps over 1.2 eV, it missed the refractive index measured below the gap by 3% on average, while Abbe numbers were about a quarter too high, and absorption near the edge was often only half the measured."}, "notes": ["The onsets rest on HSE06's gap, which is too narrow in such halides, and leave out excitons, which lower a real edge and so take back part of that error. In our tests on five, that gap lay from 1.5 eV under the measured edge of absorption to 0.3 above it.", "Coordinates of k are in the reciprocal axes of the conventional cell.", "The remaining notes are on the crystal's structure and ground state.", "The gap of a halide in r²SCAN+rVV10 is typically 25 to 35% too narrow, by our tests."], "structure": {"cell": {"a": 6.342, "b": 6.386, "c": 7.908, "alpha": 72.54, "beta": 89.09, "gamma": 78.55}, "sites": [["Li", "2i", 0.4583, 0.3523, 0.184], ["Ca", "1a", 0, 0, 0], ["Zr", "1b", 0, 0, 0.5], ["Cl", "2i", 0.1219, 0.2246, 0.6697], ["Cl", "2i", 0.1013, 0.2531, 0.2111], ["Cl", "2i", 0.3588, 0.7615, 0.5361], ["Cl", "2i", 0.3924, 0.7404, 0.0608]], "relaxed_in": "r²SCAN+rVV10", "starting_structure": "a calculated one from the Alexandria database"}, "values": {"refractive_index_at_long_wavelengths": 1.76, "electronic_permittivity": 3.11, "refractive_index_at_589_nm": 1.8, "refractive_index_at_589_nm_by_polarisation": {"at 47° from b": 1.76, "at 26° from c": 1.8, "at 35° from a": 1.83}, "birefringence_at_long_wavelengths": 0.057, "birefringence_at_589_nm": 0.067, "abbe_number": 29, "onset_of_direct_absorption_at_1_per_μm_eV": 4.6, "onset_above_band_gap_eV": 0.2, "onset_of_direct_absorption_at_10_per_μm_eV": 5.0, "direct_absorption_at_589_nm_per_μm": 0, "efficiency_of_an_ideal_solar_cell_0.5_μm_thick_by_direct_absorption_percent": 0.0}, "ground_state": {"method": "r²SCAN+rVV10", "program": "dft", "energy_above_hull_meV_per_atom": 48, "magnetic_order": "none"}, "notes_on_the_results": {"notes": ["Every transition is moved up by 0.92 eV, which makes the least direct gap 4.52 eV, as in HSE06. The band gap in HSE06 is 4.40 eV, and without phonons nothing is absorbed between the two.", "The transition across r²SCAN+rVV10's least direct gap, at a point near k = (−0.06, 0.46, 0.03), is weak: its Kane energy 2|p|²/m is 0.01 eV, as a mean over polarisations. The first transition at that point whose mean Kane energy is 1 eV or more lies 1.37 eV higher.", "Some polarisation reaches 1 per μm at 4.55 eV, and at 4.81 eV all of them do, a spread of 0.26 eV. The first polarisation lies at 41° from b and the last at 49° from b, 71° apart.", "Up to 12 eV, the mean ε₂, smoothed by 0.1 eV, has peaks of 3.0 at 5.9 eV, 3.6 at 8.5 eV, 3.6 at 9.4 eV and 3.4 at 10.5 eV."]}, "run_times": {"this_property": ["HSE06 single point with band energies (12 atoms, 18 k-points, bands at 9 k-points): 25 s on 16 vCPUs (Intel Xeon).", "r²SCAN+rVV10 single point with independent-particle optics (12 atoms, 72 k-points, 36-point k-mesh for the optics, 107 bands, k·p interpolation between the k-points): 36 s on 16 vCPUs (Intel Xeon).", "r²SCAN+rVV10 single point with independent-particle optics (12 atoms, 72 k-points, 1 k-point for the optics, 38 empty bands): 19 s on 16 vCPUs (Intel Xeon).", "Together these used 21 vCPU-minutes."]}}